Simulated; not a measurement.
{"film": "amorphous Ga–Zn oxide (Ga:Zn = 1:2)", "defect": "one added O", "series": "Added O atoms in amorphous Ga–Zn oxide (Ga:Zn = 1:2), from site to site", "method": "Plane-wave PAW DFT in our DFT code, at the one k-point (¼, ¼, ¼) and at the film's own fixed lattice. r²SCAN found the structures, with the middle of a smooth cutoff at 330 eV in the searches and then at 540 eV. HSE06, DD-PBE0 and HISS are single points at those structures, at 510 eV. DD-PBE0 has 1/ε∞ = 0.302 of exact exchange, by the film's calculated ε∞, and HISS is a double range-separated hybrid. An even number of electrons was relaxed without spin, and then tested for a lower magnetic state in r²SCAN, but in the hybrids only at a peroxide's saddles with a narrow gap. \"HSE06, relaxed\" is no single point, but has each structure converged again in HSE06. At each charge DFT relaxed starting structures about the site. Where a first round of those gave a form of the wanted sort, with an even number of electrons, a learned potential proposed more. The lowest form of that sort was taken, which needn't be the lowest in the cell. Where hops were searched, it then settled, step by step, into any lower minimum that it reaches with its charge kept, either over less than 0.2 eV or, if that minimum is no hop away, by a way no higher than its lowest hop. The film wasn't annealed about it. At −2 the added O is an oxide ion like the rest, and is taken to be the one that is left over when all O are matched to the perfect film's sites by the least movement. At 0 two O are bonded, as a peroxide. The first starts lay within about 3.5 Å of the chosen O, and were followed wherever they relaxed to. The charge −1, which has one hole within 4.2 Å of the added O, was searched from their forms. A single hole counts as trapped if two atoms have at least 0.45 of its spin in r²SCAN, by Hirshfeld's moments. r²SCAN tends to spread a hole, and to distort the film too little about it. It may find none where a hybrid would, and the hybrids' single points may bind one too weakly. That, or a missed form, would make the correlation energy U too low. So a hole was also relaxed in HSE06 directly, with the metals pushed back from one O near the defect, and the spin set there. It began from r²SCAN's lowest minimum, or from the form with no hole, and r²SCAN's starts may include its result. In \"HSE06, relaxed\", levels and comparisons between sites take the lower of the two forms, unless that hole went over 4.2 Å away. Where it's over 0.1 eV the lower, those comparisons leave out the other methods' values that involve this charge, as a film's means always do. They leave out those values in every method where HSE06's hole didn't stay at the defect, and r²SCAN's lies over 0.2 eV above one that spread or went elsewhere. A formation energy has the Fermi level at the same method's conduction edge, counts O from ½O₂ at rest, and has Kumagai and Oba's correction for a charge's images. A level (q/q′) is the Fermi level at which those charges' lowest forms tie. Unless they say otherwise, levels are counted from the same method's conduction edge in the perfect cell, with its atoms at rest, so a positive one is in the band. The valence edge is that cell's highest filled level, and a level under it means that the holes would rather be in the band. Two charges' forms may lie at different places, and what is calculated from both then includes the energy of that move. The edges are from a 2×2×2 mesh through Γ. Electrons that spread over more than a quarter of the atoms are the band's, and give no value. Atoms' charges and spins, lengths and harmonic wavenumbers are r²SCAN's, the last with all but the defect's own atoms held. A free energy adds the ideal gases, those atoms' modes and an O₂'s spin states, less the chosen O's three modes for each O of the film that those atoms include or replace, and no other change in the film's vibrations or edges. To see whether the glass itself had relaxed, each of r²SCAN's forms was undone and relaxed, which can miss a gain. A form one hop away wasn't, and may include one. It's the end of a hop that was recorded, and others may end lower. In, Ga and Zn count as bonded to O, F or N within 2.65, 2.35 and 2.5 Å, and to Cl within 0.35 more. Two anions are bonded within 2.1 Å, or 2.3 with Cl. A metal's count of O leaves out an added O₂. Its bond to O is broken or made if it passes that length by 0.15 Å on both sides. Coordinates are in Å from the middle of the defect's anions, or from the O that has most of a lone hole, as are a form's distances to the chosen site and to other forms. The film's change leaves out any atom that is added or taken out, with its bonds.", "film's_making": "The film is modelled by 7 cubic, periodic and stoichiometric cells of 156 atoms, with no surface and no hydrogen of their own. A learned potential cooled each from a melt, at 30 K/ps from 1,900 to 700 K, at no pressure. Most compositions were cooled more slowly, but those like this one then tend to crystallise. 1 more of this film's cells was dropped for beginning to crystallise. r²SCAN relaxed the cells to zero pressure, though a cube keeps a shear stress of about 1 GPa, and aged them: it put a vacancy (neutral, and +2) or a proton at each O, or a hydride beside each metal atom, relaxed, undid that and relaxed again, and kept any form that was over 0.04 eV lower with no O–O or metal–metal bond. A wider search can still find lower ones. A sputtered or ALD film isn't made so, and its structure may differ.", "known_errors": "At 30 sites of ten such defects in three compositions, r²SCAN's search was repeated with up to twice the starts and other random shakes. Of their 55 forms, 51 kept their energy within 0.05 eV. The other four differed by 0.3 to 0.5 eV (20 to 35% of r²SCAN's mean gap), two each way, so a search can miss a lower form. In cells four times as large, relaxed again in r²SCAN at the lower cutoff and with no new search, 55 formation energies moved by 0.13 eV, and 39 levels by 0.12 (root mean squares; both about 9% of that gap). Those of charged added O, of two holes and of two trapped electrons moved by up to 0.5. At the same structures, 16 r²SCAN levels differed in VASP by 0.04 eV, and 47 formation energies by 0.08 (root mean squares; 3 and 6% of that gap). From each method's conduction edge, 27 two-electron levels of added O, and of N, F or Cl in an O's place, lay on average 0.60 eV higher in r²SCAN than in the RPA with G₀W₀'s edge, and 0.42 higher in HSE06 (20 and 14% of G₀W₀'s gap). DD-PBE0's and HISS's differed from the RPA's by 2 and 4% of it (root mean squares).", "lab_check": "No energy or level of this defect in an amorphous film was compared with a measurement, so those and their trends with composition are unchecked. We found no sound measured energy of a peroxide of In, Ga or Zn. In crystals, the enthalpies of making Li₂O₂, SrO₂ and BaO₂ from their metals' oxides and O₂ were compared with measured ones, at 298 K and with r²SCAN's harmonic modes. HSE06's were too high by 0.29 eV for each added O (a root mean square; 49% of their size), which misses our bar of 0.2 eV, DD-PBE0's by 49%, HISS's by 41% and r²SCAN's by 27%. HSE06's changes between metals were off by 17% of the measured changes, within our bar of 50%. HSE06's gap of amorphous InGaZnO₄ is 21% under measured ones, and DD-PBE0's and HISS's are 8 to 9% over.", "cell": {"atoms": "Ga24 Zn48 O84", "side_Å": 12.54, "film's_density_g/cm³": 5.14}, "site": "cell 6, site 73, an O that was chosen at random, apart from its cell's others", "cell's_gap_eV": {"r²SCAN": 1.54, "HSE06": 2.76, "DD-PBE0": 3.98, "HISS": 3.66, "HSE06, relaxed": 2.77}, "calculated_static_permittivity_in_the_correction": 10.6, "charges": [{"charge": "0", "starting_structures": "39", "it_is": "a peroxide ion", "bonds": ["O–O at 1.501 Å"], "its_anions": [{"atom": "O", "its_metals_(and_how_many_O_each_has)": "Ga at 1.95 Å (4 O), Zn at 2.07 Å (4 O), Zn at 2.25 Å (4 O)", "Bader_charge_e": -0.77}, {"atom": "O", "its_metals_(and_how_many_O_each_has)": "Zn at 2.07 Å (5 O), Zn at 2.09 Å (4 O)", "Bader_charge_e": -0.65}], "from_the_chosen_site_Å": 3.52, "film's_change": {"furthest_move": "Zn by 0.74 Å", "move_over_0.5_Å": "2 Zn"}, "atoms_within_3.5_Å_xyz": "O 0.29 0.55 0.42; O -0.29 -0.55 -0.42; Ga 0.06 2.15 -0.67; Zn -2.18 0.17 -0.94; Zn -0.47 0.35 2.33; Zn 0.00 -2.53 0.12; Zn 2.31 0.12 1.30; O -1.47 1.82 -1.58; O 2.04 -1.74 1.17; O -1.19 -1.43 2.43; O -3.14 0.05 0.70; O -1.95 -2.82 -0.19; O 1.41 0.67 3.06; O 1.38 2.68 -1.76", "its_own_atoms'_wavenumbers_cm⁻¹": [818, 529, 417, 308, 255, 217], "formation_energy_eV": {"r²SCAN": 0.6, "HSE06": 0.8, "DD-PBE0": 0.83, "HISS": 0.86, "HSE06, relaxed": 0.79}, "to_add_for_a_free_energy_eV": {"against": "0.2 bar of O₂"}}, {"charge": "−1", "starting_structures": "8, of which 6 spread the hole over many atoms and 1 shared their charge with a band, or had no bond to hold it", "its_anions": [{"atom": "O", "its_metals_(and_how_many_O_each_has)": "Zn at 1.96 Å (4 O), Zn at 1.98 Å (4 O), Zn at 2.06 Å (5 O)", "Bader_charge_e": -0.88, "spin": 0.65}], "atoms_with_at_least_0.1_of_the_hole's_spin": [{"atom": "O", "its_metals_(and_how_many_O_each_has)": "Zn at 1.96 Å (4 O), Zn at 1.98 Å (4 O), Zn at 2.06 Å (5 O)", "Bader_charge_e": -0.88, "spin": 0.65, "is_the_defect's_own_atom": true}, {"atom": "O", "its_metals_(and_how_many_O_each_has)": "Ga at 1.82 Å (4 O), Zn at 1.94 Å (4 O), Zn at 2.04 Å (5 O)", "Bader_charge_e": -1.17, "spin": 0.23, "from_the_first_Å": 2.31, "is_the_defect's_own_atom": false}], "from_the_chosen_site_Å": 4.78, "film's_change": {"furthest_move": "Zn by 0.72 Å", "move_over_0.5_Å": "1 Zn and 1 O", "bonds_made": "1 Zn–O"}, "atoms_within_3.5_Å_xyz": "O 0.00 0.00 0.00; Zn -0.56 -0.18 -1.87; Zn -1.23 1.53 0.30; Zn 0.98 -1.23 1.33; O -1.02 -1.59 1.33; O -2.67 0.97 -1.02; O 0.97 -1.30 -2.56; O 2.39 -2.00 0.02; O 1.43 2.17 1.82; O -0.22 1.46 -2.83; O -0.43 3.17 -0.27; Zn -1.82 -0.39 2.62; O -2.14 1.43 1.98", "formation_energy_eV": {"r²SCAN": -0.72, "HSE06": -0.59, "DD-PBE0": -1.1, "HISS": -1.0, "HSE06, relaxed": -0.61}, "of_which_the_images'_correction_in_r²SCAN_eV": 0.12, "the_hole_as_it_relaxed_in_HSE06_directly,_with_that_method's_lengths_and_spins": {"its_anions": [{"atom": "O", "its_metals_(and_how_many_O_each_has)": "Zn at 1.99 Å (5 O), Zn at 2.01 Å (4 O), Zn at 2.09 Å (4 O)", "spin": 0.76}], "atoms_with_at_least_0.1_of_the_hole's_spin": [{"atom": "O", "its_metals_(and_how_many_O_each_has)": "Zn at 1.99 Å (5 O), Zn at 2.01 Å (4 O), Zn at 2.09 Å (4 O)", "spin": 0.76, "is_the_defect's_own_atom": true}, {"atom": "O", "its_metals_(and_how_many_O_each_has)": "Ga at 1.81 Å (4 O), Zn at 1.94 Å (4 O), Zn at 1.99 Å (4 O)", "spin": 0.17, "from_the_first_Å": 2.31, "is_the_defect's_own_atom": false}], "from_the_chosen_site_Å": 4.75, "from_the_other_charges'_forms_Å": {"0": 2.1, "−2": 4.1}, "film's_change": {"furthest_move": "Zn by 0.65 Å", "move_over_0.5_Å": "1 Zn and 1 O"}, "formation_energy_eV": {"HSE06, relaxed": -0.61}}}, {"charge": "−2", "starting_structures": "39", "it_is": "an oxide ion", "its_anions": [{"atom": "O", "its_metals_(and_how_many_O_each_has)": "Ga at 1.83 Å (4 O), Zn at 1.93 Å (4 O), Zn at 1.94 Å (4 O)", "Bader_charge_e": -1.32}], "from_the_chosen_site_Å": 2.56, "film's_change": {"furthest_move": "Zn by 1.88 Å", "move_over_0.5_Å": "3 Zn and 1 Ga", "bonds_broken": "1 Ga–O and 4 Zn–O", "bonds_made": "2 Zn–O"}, "atoms_within_3.5_Å_xyz": "O 0.00 0.00 0.00; Ga 0.87 -1.22 -1.05; Zn 1.28 1.28 0.67; Zn -1.86 0.52 0.07; O 2.39 -0.40 -1.63; O -0.30 -1.61 -2.44; O -0.01 2.17 1.99; O 1.25 -2.77 -0.11; O -1.87 2.14 -1.10; O -2.96 -0.86 -0.76; O -2.54 0.62 1.86; O 2.98 0.45 1.22; O 1.10 3.11 -0.23; Ga -2.07 -1.18 -2.31; Zn -0.79 3.25 0.14", "its_own_atoms'_wavenumbers_cm⁻¹": [654, 516, 210], "formation_energy_eV": {"r²SCAN": -1.86, "HSE06": -2.23, "DD-PBE0": -3.27, "HISS": -3.15, "HSE06, relaxed": -2.24}, "of_which_the_images'_correction_in_r²SCAN_eV": 0.44, "to_add_for_a_free_energy_eV": {"against": "0.2 bar of O₂", "100 °C": 0.39}}], "between_the_charges'_forms_in_r²SCAN_Å": {"0 and −1": 2.1, "0 and −2": 4.0, "−1 and −2": 4.1}, "levels_from_the_conduction_edge_eV": {"(0/−2)": {"r²SCAN": -1.23, "HSE06": -1.52, "DD-PBE0": -2.05, "HISS": -2.01, "HSE06, relaxed": -1.52}, "(0/−1)": {"r²SCAN": -1.32, "HSE06": -1.39, "DD-PBE0": -1.93, "HISS": -1.86, "HSE06, relaxed": -1.4}, "(−1/−2)": {"r²SCAN": -1.14, "HSE06": -1.64, "DD-PBE0": -2.16, "HISS": -2.15, "HSE06, relaxed": -1.63}}, "those_levels_over_the_valence_edge_eV": {"(0/−2)": {"r²SCAN": 0.31, "HSE06": 1.25, "DD-PBE0": 1.93, "HISS": 1.66, "HSE06, relaxed": 1.26}, "(0/−1)": {"r²SCAN": 0.22, "HSE06": 1.37, "DD-PBE0": 2.05, "HISS": 1.8, "HSE06, relaxed": 1.37}, "(−1/−2)": {"r²SCAN": 0.4, "HSE06": 1.12, "DD-PBE0": 1.82, "HISS": 1.51, "HSE06, relaxed": 1.15}}, "correlation_energy_U,_the_second_electron's_level_less_the_first's_eV": {"r²SCAN": 0.18, "HSE06": -0.25, "DD-PBE0": -0.23, "HISS": -0.29, "HSE06, relaxed": -0.23}, "stablest_of_these_charges_at_the_conduction_edge,_before_any_hop": {"r²SCAN": "−2", "HSE06": "−2", "DD-PBE0": "−2", "HISS": "−2", "HSE06, relaxed": "−2"}, "those_methods_agree_on_it": true, "note_on_the_runs": "A run of rough relaxations has up to four, with the time of all and the steps of the longest.", "run_times": ["rough r²SCAN relaxations of a search, in our DFT code, 33 runs (156 to 157 atoms): 186 to 2,181 s each on 4 vCPUs (AMD EPYC, Intel Xeon).", "relaxations with a learned potential, and not DFT, 2 runs (157 atoms): 5 s each on one shared H100.", "r²SCAN relaxation and single point, in our DFT code, 4 runs (156 to 157 atoms): 206 to 613 s each on 8 vCPUs (AMD EPYC, Intel Xeon).", "single points in HSE06, DD-PBE0, HISS, with the search for lower states, in our DFT code, 4 runs (156 to 157 atoms): 41 to 82 s each on one H100.", "HSE06 relaxation and single point, in our DFT code, 5 runs (156 to 157 atoms): 25 to 46 s each on one H100.", "r²SCAN force constants by finite differences, in our DFT code, 3 runs (156 to 157 atoms): 214 to 441 s each on 8 vCPUs (AMD EPYC, Intel Xeon).", "the molecule O₂ in each method, in our DFT code (2 atoms): 43 s on one H200.", "single points in r²SCAN, HSE06, DD-PBE0, HISS, with the search for lower states, in our DFT code (156 atoms): 105 s on one H100.", "single points in HSE06, with the search for lower states, in our DFT code (156 atoms): 33 s on one H100."]}